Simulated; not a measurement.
{"formula": "LiGdUF8", "space_group": "I-4", "property": "orbital make-up of the electronic states", "method": {"name": "r²SCAN+U (U = 1 eV on uranium), with Löwdin's projections of the states", "program": "dft", "known_error": "We haven't tested it with a U on an f shell, and without a U another choice of orbitals often changes a share by 10 to 60% of itself, and typically moves a centre by 0.1 eV, or by 0.3 for an early metal's d and 0.7 for a metal's p."}, "notes": ["The DFT code projects the states on free atoms' orbitals, made orthogonal by Löwdin's method, and our own script averages over energy, so counts and shares are approximate.", "A shell's centre is the mean energy of the middle 80% of its filled states, over all its element's atoms, and its marks are the means around their 10% and 90% points. Its count includes its share of the bonds, so a formally empty shell has one too.", "What a shell has below the lowest energy that is counted, as in the 2s bands of N, O and F, is left out, so its count can be short.", "r²SCAN puts Gd's filled 4f states about 3 eV too high, and its empty ones too low.", "Energies are from the valence-band top, and states are counted down to −12 eV. A shell may have gaps between its marks, so its centre is a mean and needn't be a level. Weight in a distant band can pull a mark far out, and the centre too.", "The U lowers the filled states of the shell that it acts on and raises the empty ones, so these figures depend on its size.", "In reality the 5f states of U are much changed by spin–orbit coupling and by correlation, which are left out, so their figures are only a rough guide.", "The shares of the highest filled and the lowest empty state are means over any states that are degenerate with them. Those within 0.3 eV can differ, since a flatter band nearby can outweigh that state.", "The rest of the states lies in shells that aren't named, such as most elements' outer s, or in no orbital, as between the atoms. Most metals' empty p shells aren't projected on, so their neighbours' counts and shares take in part of that weight.", "The d shells of Gd and U are wide enough to take in part of the neighbours' states, so their weight in the filled states can be too high.", "These states are calculated without spin–orbit coupling, which would split Gd 4f.", "The remaining notes are on the crystal's structure and ground state.", "The ground state's moments on uranium are the spins alone, without the orbital moments that spin–orbit coupling brings. The real moments on uranium, and their order, may be quite different, or they may vanish.", "In our tests on UO₂, CeO₂ and CeF₃, the gap in r²SCAN+U was about 1 to 3 eV too narrow (against the measured gaps in Chen and Kaltsoyannis, J. Phys. Chem. C 126, 11426, 2022; Lukens et al., Chemical Science, 2023; and Itoh et al., Journal of Luminescence, 2009).", "With spin–orbit coupling a gap in r²SCAN+U is usually too narrow, so it needn't be nearer the real one than the gap without.", "r²SCAN+U can choose the wrong magnetic order, or give one to a crystal that really has none."], "caution": "The crystal's structure or ground state is in some doubt; see the notes after the results.", "values": {"filled_shells": {"Gd 5d": {"electrons_per_atom": 0.9, "centre_eV": -5.25, "lower_mark_eV": -6.0, "upper_mark_eV": -4.0}, "Gd 4f": {"electrons_per_atom": 7.1, "centre_eV": -3.55, "lower_mark_eV": -4.4, "upper_mark_eV": -3.1}, "U 6d": {"electrons_per_atom": 1.1, "centre_eV": -5.6, "lower_mark_eV": -6.0, "upper_mark_eV": -4.5}, "U 5f": {"electrons_per_atom": 2.5, "centre_eV": -1.05, "lower_mark_eV": -4.9, "upper_mark_eV": 0.0}, "F 2p": {"electrons_per_atom": 5.5, "centre_eV": -4.52, "lower_mark_eV": -5.8, "upper_mark_eV": -3.5}}, "shares_within_0.3_eV_of_the_valence_band_top_percent": {"U 5f": 91, "F 2p": 8, "the rest": 1}, "shares_within_0.3_eV_of_the_conduction_band_bottom_percent": {"U 5f": 93, "F 2p": 5, "the rest": 1}, "shares_of_the_highest_filled_state_percent": {"U 5f": 89, "F 2p": 9, "the rest": 1}, "shares_of_the_lowest_empty_state_percent": {"U 5f": 93, "F 2p": 5, "the rest": 1}, "other_spins_edge_below_the_valence_band_top_eV": 2.97, "other_spins_edge_above_the_conduction_band_bottom_eV": 1.08, "top_and_bottom_have_opposite_spins": false}, "structure": {"cell": {"a": 5.327, "c": 10.954}, "sites": [["Li", "2a", 0, 0, 0], ["Gd", "2c", 0, 0.5, 0.25], ["U", "2b", 0, 0, 0.5], ["F", "8g", 0.1598, 0.2803, 0.0756], ["F", "8g", 0.173, 0.8006, 0.6637]], "relaxed_in": "r²SCAN+U (U = 1 eV on uranium)", "starting_structure": "a calculated one, made by putting other elements into a structure from the Materials Project or the Crystallography Open Database and relaxing it with the learned potential PET-OMat"}, "ground_state": {"method": "r²SCAN+U", "program": "dft", "energy_above_hull_meV_per_atom": 59, "magnetic_order": "ferrimagnetic", "kind_of_order_is_decided_in_this_method": false}, "notes_on_the_results": {"notes": ["The remaining notes are on the crystal's structure and ground state.", "The magnetic order is undecided, since the lowest states are too close to rank with confidence.", "A distortion to a lower symmetry strains the crystal by up to 0.6% and shifts atoms by up to 0.03 Å, which is averaged out in the structure that is given.", "The electrons with a U may settle in several states, and this is the lowest that a search found in this cell."]}, "run_times": {"this_property": ["r²SCAN+U single point with density of states (22 atoms, 4×4×4 k-mesh, 648-point k-mesh for the density of states, spin-polarised): 13 min on 16 vCPUs (Intel Xeon)."]}}